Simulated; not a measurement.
{"formula": "Na2BaCaCl6", "space_group": "R3", "property": "relaxed structure and formation energy", "method": {"name": "r²SCAN+rVV10", "program": "dft"}, "notes": ["A learned potential took the relaxation's first steps, and DFT finished it. No distortion of lower symmetry was looked for, except any that an order of spins or orbitals brings, so the crystal may be unstable against one.", "The hull is built from a list of measured and predicted phases of these elements, in the same method. Most of those were relaxed by a learned potential and then loosely by DFT, which in a few left the potential's cell as it was.", "A label such as Na1 counts that element's sites, in the structure's order.", "The formation energy is relative to bcc Na, bcc Ba, fcc Ca and Cl₂ molecules.", "Our list of phases has no other structure of this formula, so none was compared.", "The gap of a halide in r²SCAN+rVV10 is typically 25 to 35% too narrow, by our tests."], "values": {"formation_energy_eV_per_atom": -2.553, "energy_above_hull_meV_per_atom": 57, "cohesive_energy_eV_per_atom": 4.01, "band_gap_eV": 5.96, "gap_is_direct": true, "least_direct_gap_eV": 5.96, "density_g_per_cm3": 2.62, "volume_Å3_per_atom": 27.67, "magnetic_order": "none", "dimensions_of_bonding": 3, "is_polar": true, "nearest_neighbours_Å": {"Na–Cl": 2.7, "Ca–Cl": 2.74, "Ba–Cl": 3.01}, "neighbours": {"Na1": "6 Cl (3 at 2.70 and 3 at 2.82 Å) [NaCl₆ octahedron, angles 82 to 96°]", "Na2": "6 Cl (3 at 2.74 and 3 at 2.83 Å) [NaCl₆ octahedron, angles 78 to 101°]", "Ba": "6 Cl (3 at 3.01 and 3 at 3.14 Å) [BaCl₆ octahedron, angles 76 to 109°]", "Ca": "6 Cl (3 at 2.74 and 3 at 2.76 Å) [CaCl₆ octahedron, angles 80 to 101°]", "Cl1": "1 Ca at 2.74 Å, 2 Na at 2.74 and 2.82 Å and 1 Ba at 3.14 Å", "Cl2": "2 Na at 2.70 and 2.83 Å, 1 Ca at 2.76 Å and 1 Ba at 3.01 Å"}, "shortest_distances_of_other_pairs_Å": {"Na–Ca": 3.81, "Na–Ba": 3.9}, "lowest_mixture_of_other_formulas": [{"formula": "NaCl", "space_group": "Fm-3m", "share_of_atoms": 0.4, "formation_energy_eV_per_atom": -2.147, "structure_is_from": "the Materials Project"}, {"formula": "BaCl2", "space_group": "Pnma", "share_of_atoms": 0.3, "formation_energy_eV_per_atom": -3.03, "structure_is_from": "the Materials Project"}, {"formula": "CaCl2", "space_group": "Pbca", "share_of_atoms": 0.3, "formation_energy_eV_per_atom": -2.808, "structure_is_by_analogy": true}], "energy_above_that_mixture_meV_per_atom": 57}, "structure": {"cell": {"a": 7.125, "c": 18.88}, "sites": [["Na", "3a", 0, 0, 0], ["Na", "3a", 0, 0, 0.49], ["Ba", "3a", 0, 0, 0.2067], ["Ca", "3a", 0, 0, 0.6916], ["Cl", "9b", 0.0182, 0.352, 0.757], ["Cl", "9b", 0.0228, 0.6145, 0.2602]], "relaxed_in": "r²SCAN+rVV10", "before_relaxation": {"source": "a calculated one from the Alexandria database", "space_group": "R3", "cell": {"a": 7.266, "c": 19.482}, "sites": [["Na", "3a", 0, 0, 0], ["Na", "3a", 0, 0, 0.4916], ["Ba", "3a", 0, 0, 0.2035], ["Ca", "3a", 0, 0, 0.6931], ["Cl", "9b", 0.0201, 0.3468, 0.7597], ["Cl", "9b", 0.0293, 0.6304, 0.265]]}}, "notes_on_the_results": {"notes": ["Through its 6 Cl, Na1 shares a face with 1 Ba, edges with 3 Ca, and corners with 6 Na (Na–Cl–Na 131 to 146°) and 3 Ba. Through its 6 Cl, Na2 shares a face with 1 Ca, edges with 3 Ba, and corners with 6 Na (Na–Cl–Na 131 to 146°) and 3 Ca. Through its 6 Cl, Ba shares a face with 1 Na, edges with 3 Na, and corners with 3 Na and 6 Ca. Through its 6 Cl, Ca shares a face with 1 Na, edges with 3 Na, and corners with 3 Na and 6 Ba.", "The CaCl₂ in the mixture lies 10 meV per atom below a measured form, which is in space group Pnnm (COD 1011280).", "No moments survive from a start with parallel spins.", "The band gap is direct, at Γ."], "on_the_method": {"known_error": "On compounds with a large volume per atom in our tests, it missed measured formation enthalpies by 0.06 eV per atom and volumes by 1.7% on average. Its competing phases and elements may have used any of our builds. Put on one zero, their energies agreed within 0.13 meV per atom in nine of ten, but about one magnetic run in fifty ended in another state."}}, "run_times": {"relaxation_and_ground_state": ["The learned potential PET-MAD, first guess at the structure, which DFT may not use (10 atoms): 14 s on 4 vCPUs (Intel Xeon).", "r²SCAN+rVV10 single point, 2 runs (10 atoms): 20 s (50 k-points, spin-polarised) and 43 s (162 k-points) on 4 vCPUs (Intel Xeon).", "r²SCAN+rVV10 relaxation (10 atoms, 50 k-points, 5 steps): 11 s on 16 vCPUs (Intel Xeon).", "r²SCAN+rVV10 single point with band energies, 2 runs (10 atoms, 50 k-points): 13 s (bands at 3 k-points) and 23 s (bands at 40 k-points) on 4 vCPUs (Intel Xeon).", "Together these used 10 vCPU-minutes."]}}